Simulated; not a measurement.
{"formula": "YMg", "space_group": "Cmmm", "property": "electric field gradients and quadrupole couplings", "method": {"name": "r²SCAN", "program": "dft", "known_error": "These runs use the DFT code's usual PAW data, as the ground state did."}, "notes": ["The gradients are for atoms at rest. Vzz is the tensor's principal value of largest size. A coupling is the size of eQVzz/h, for the isotope's tabulated quadrupole moment Q (Stone, IAEA, INDC(NDS)-0833, 2021). A site's number counts its element's sites in the structure's order.", "The gradients are those of the magnetic state, whose order, uneven filling of the orbitals or slight distortion can give a site a gradient or an asymmetry that the structure's symmetry forbids. Where it makes a site's atoms differ, the largest is given. An NQR line leaves out the hyperfine field of that order, which would split it.", "The remaining notes are on the crystal's structure and ground state.", "r²SCAN can give a metal moments that are too large, or that the real one lacks, and can choose the wrong order."], "caution": "Some of these results are doubtful; see the notes after them.", "values": {"sites": {"Y1": {"Vzz_1e21_V_per_m2": -3.34, "asymmetry": 0.01}, "Y2": {"Vzz_1e21_V_per_m2": -2.62, "asymmetry": 0.05}, "Y3": {"Vzz_1e21_V_per_m2": -1.92, "asymmetry": 0.76}, "Mg1": {"Vzz_1e21_V_per_m2": 0.71, "asymmetry": 0.02, "Vzz_axis": "along b", "isotope": "25Mg", "quadrupole_coupling_size_MHz": 3.41, "highest_NQR_line_MHz": 1.02}, "Mg2": {"Vzz_1e21_V_per_m2": 0.44, "asymmetry": 0.12, "Vzz_axis": "along c", "isotope": "25Mg", "quadrupole_coupling_size_MHz": 2.13, "highest_NQR_line_MHz": 0.638}, "Mg3": {"Vzz_1e21_V_per_m2": 0.4, "asymmetry": 0.37, "Vzz_axis": "along a", "isotope": "25Mg", "quadrupole_coupling_size_MHz": 1.93, "highest_NQR_line_MHz": 0.564}}}, "structure": {"cell": {"a": 5.209, "b": 20.677, "c": 5.178}, "sites": [["Y", "2a", 0, 0, 0], ["Y", "4i", 0, 0.1927, 0], ["Y", "4j", 0, 0.3119, 0.5], ["Mg", "2c", 0.5, 0, 0.5], ["Mg", "4i", 0, 0.4103, 0], ["Mg", "4j", 0, 0.0895, 0.5]], "relaxed_in": "r²SCAN", "starting_structure": "a calculated one from the Open Quantum Materials Database"}, "ground_state": {"method": "r²SCAN", "program": "dft", "energy_above_hull_meV_per_atom": 42, "magnetic_order": "antiferromagnetic"}, "notes_on_the_results": {"notes": ["At Y1, Y2 and Y3, a coarser mesh of k-points may change the gradient by up to a quarter, or by 0.04 × 10²¹ V/m² where it is small.", "The remaining notes are on the crystal's structure and ground state.", "The crystal lies 42 meV per atom above another structure of this formula, a measured one (COD 1539461) in space group Pm-3m."]}, "run_times": {"this_property": ["r²SCAN single point with electric field gradients (20 atoms, 384 k-points, spin-polarised): 2.4 min on 16 vCPUs (Intel Xeon).", "r²SCAN single point with electric field gradients on a coarser k-mesh as a check (20 atoms, 160 k-points, spin-polarised): 56 s on 16 vCPUs (Intel Xeon).", "Together these used 53 vCPU-minutes."]}}